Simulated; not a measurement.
{"formula": "KTaO3", "space_group": "Pm-3m", "property": "effective masses", "method": {"name": "r²SCAN without spin–orbit coupling or phonons, as the bare bands' conductivity masses, averaged over each edge's carriers at 300 K", "program": "The DFT code and BoltzTraP2 26.3.1", "known_error": "In our tests against HSE06 with spin–orbit coupling, r²SCAN's mean masses were 8% off for the electrons of 12 semiconductors and 13% off for the holes of nine, which were mostly too light."}, "notes": ["The distance to the next band is the least at one k-point, among the states within 0.1 eV of the edge.", "Spin–orbit coupling on its heavy atoms can change the masses markedly.", "The remaining notes are on the crystal's structure and ground state.", "The gap in r²SCAN is typically 20 to 30% too narrow, by our tests.", "With spin–orbit coupling a gap in r²SCAN is usually too narrow, so it needn't be nearer the real one than the gap without."], "caution": "The crystal's structure or ground state is in some doubt; see the notes after the results.", "structure": {"cell": {"a": 3.99}, "sites": [["K", "1a", 0, 0, 0], ["Ta", "1b", 0.5, 0.5, 0.5], ["O", "3c", 0, 0.5, 0.5]], "relaxed_in": "r²SCAN", "starting_structure": "a measured one from the Crystallography Open Database"}, "values": {"electron_mass_mₑ": 0.46, "electron_density_of_states_mass_mₑ": 1.8, "effective_density_of_conduction_states_at_300_K_per_cm3": 6e+19, "conduction_bottom_at": "Γ", "distance_to_the_next_conduction_band_eV": 0.0, "hole_mass_mₑ": 2.0, "hole_density_of_states_mass_mₑ": 7.6, "effective_density_of_valence_states_at_300_K_per_cm3": 5.3e+20, "valence_top_at": "R", "distance_to_the_next_valence_band_eV": 0.0}, "measured": ["The measured electron mass is 0.8 mₑ, of the heavier of two degenerate bands (quoted by Harashima et al., arXiv:1205.0197, 2012).", "The measured electron mass is 0.55 mₑ, for the lighter of the two degenerate bands, on a bulk crystal (quoted by Harashima et al., arXiv:1205.0197, 2012).", "A mass that is measured cold, with few carriers, is for the band's edge, and in a polar crystal is raised by phonons, unless it has been corrected for that. A light band usually flattens away from its edge, so a mean over warm carriers is somewhat heavier.", "Measured: electron mass 0.69 m_e (perovskite).", "Measured: electron mass 0.8 m_e (perovskite, density-of-states, Seebeck coefficient)."], "ground_state": {"method": "r²SCAN", "program": "dft", "energy_above_hull_meV_per_atom": 0, "magnetic_order": "none"}, "notes_on_the_results": {"notes": ["Three bands meet at the conduction bottom.", "Three bands meet at the valence top.", "The remaining notes are on the crystal's structure and ground state.", "Learned potentials relaxed some other structures of this formula and put them higher, and DFT didn't calculate them, so one may still be lower."]}, "run_times": {"this_property": ["r²SCAN single point with band energies, 6 runs (5 atoms, 128 k-points): from 6 s (bands at 44 k-points) to 10 s (bands at 320 k-points) on 4 vCPUs (AMD EPYC), summing to 46 s.", "BoltzTraP2, band interpolation and Boltzmann transport (5 atoms, 6 bands, 624 irreducible k-points): 39 s on 4 vCPUs (AMD EPYC).", "Together these used 5.7 vCPU-minutes."]}}